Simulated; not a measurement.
{"formula": "Co2FeGe", "space_group": "Fm-3m", "property": "Raman spectrum", "method": {"name": "harmonic modes at Γ, from force constants by displacements in r²SCAN", "program": "The DFT code, with our own scripts for the modes and their symmetries", "known_error": "In our tests on 8 metals, half of 23 measured Raman lines were met within 2.1%, but three were 13 to 15% off."}, "notes": ["The lines' areas aren't calculated.", "Scattering by magnons is left out.", "The k-points can move a metal's low modes far: in our tests a denser mesh raised one by half in one metal, and made a large imaginary one real in another.", "The remaining notes are on the crystal's structure and ground state.", "r²SCAN can give a metal moments that are too large, or that the real one lacks, and can choose the wrong order."], "caution": "Some of these results are doubtful; see the notes after them.", "structure": {"cell": {"a": 5.703}, "sites": [["Co", "8c", 0.25, 0.25, 0.25], ["Fe", "4a", 0, 0, 0], ["Ge", "4b", 0.5, 0.5, 0.5]], "relaxed_in": "r²SCAN", "starting_structure": "a calculated one from the Materials Project"}, "values": {"lines_allowed_by_symmetry": 1, "strongest_line_cm-1": 249, "strongest_line_percent_of_area": null, "strongest_line_efficiency_1e-9_per_cm_per_sr": null, "total_efficiency_1e-9_per_cm_per_sr": null, "lines": [{"frequency_cm-1": 249, "symmetry": "T2g", "kinetic_energy_and_motion": "Co 100%"}], "optical_modes_by_where_symmetry_allows_them": {"Raman": "T2g", "infrared": "2T1u"}}, "ground_state": {"method": "r²SCAN", "program": "dft", "energy_above_hull_meV_per_atom": 0, "magnetic_order": "ferromagnetic"}, "notes_on_the_results": {"notes": ["In r²SCAN the crystal has no gap, so any laser would be in resonance.", "A separate calculation of its harmonic spectrum, by frozen waves, found no imaginary mode at its own wavevectors."]}, "run_times": {"this_property": ["r²SCAN finite-difference Γ-point phonons with their ground state (4 atoms, 16×16×16 k-mesh, spin-polarised): 90 s on 16 vCPUs (AMD EPYC)."]}}